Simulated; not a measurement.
{"formula": "Mg3TiRh4", "space_group": "R-3m", "property": "optical response and colour of a metal", "method": {"name": "r²SCAN", "program": "dft", "known_error": "In our tests on 21 metals, its reflectance near 633 nm missed the measured one by 4 percentage points in the median, but by 19 to 28 in copper, TiN and AuAl₂, and in an earlier test by 38 in VN."}, "notes": ["The spectrum is that of independent particles, without local fields or spin–orbit coupling. The free electrons' damping isn't calculated, but taken as 0.1 eV. The transitions between bands are smeared by 0.1 eV, and their lifetimes, which would smooth peaks and dips, are left out.", "A reflectance is a flat surface's at normal incidence, and the colour is that of its mirror reflection in daylight. They and ε are means over polarisations. The film is free-standing and has that mean ε, and the sunlight is AM1.5G. The sphere is far smaller than the wavelength, and a value for a range is a mean over photon energy. The dip is the lowest clear local minimum from 390 to 750 nm, and its place is only rough.", "The lowest plasmon is taken as the first energy at which ε₁ rises through zero with an ε₂ under 2, or under 5 if that zero is sharp. The strongest peak of energy loss can lie far higher. Over 8 eV ε₁ often grazes zero, so the plasmon can be many eV wide, and another zero could have counted. Its energy hasn't been tested against measurement."], "values": {"unscreened_plasma_energy_of_free_electrons_eV": 5.24, "least_unscreened_plasma_energy_over_polarisations_eV": 4.98, "polarisation_of_plasmon_and_onset": "none, as they are those of the mean ε", "lowest_plasmon_eV": 8.23, "interband_onset_eV": null, "reflectance_percent": {"450 nm": 54, "550 nm": 53, "633 nm": 54, "650 nm": 54}, "permittivity_at_633_nm": {"ε1": 0.96, "ε2": 22}, "dip_in_reflectance": {"wavelength_nm": 410, "reflectance_percent": 52}, "interband_ε2": {"0.5 eV": 49, "0.75 eV": 47, "1 eV": 16, "1.25 eV": 17, "1.5 eV": 20, "2 eV": 21, "3 eV": 16, "5 eV": 7.4}, "colour_CIELAB": {"L*": 78, "a*": 1, "b*": 0, "C*": 1}, "sunlight_absorbed_by_an_opaque_piece_percent": 40, "daylight_through_a_10_nm_film_percent": 22, "width_of_hyperbolic_range_eV": 0.0, "absorption_of_a_small_sphere_in_water_um2_per_um3": {"400 to 700 nm": 14, "700 to 1350 nm": 6.5}, "mean_interband_ε2_from_800_to_2500_nm": 28}, "structure": {"cell": {"a": 4.368, "c": 21.23}, "sites": [["Mg", "3a", 0, 0, 0], ["Mg", "6c", 0, 0, 0.2521], ["Ti", "3b", 0, 0, 0.5], ["Rh", "6c", 0, 0, 0.1273], ["Rh", "6c", 0, 0, 0.3788]], "relaxed_in": "r²SCAN", "starting_structure": "a calculated one from the Alexandria database"}, "ground_state": {"method": "r²SCAN", "program": "dft", "energy_above_hull_meV_per_atom": 3, "magnetic_order": "none"}, "notes_on_the_results": {"notes": ["The free electrons' plasma energy is 5.24 eV (5.4 across c and 5.0 along c). The mean ε₁ first rises through zero at 1.40 eV, but with an ε₂ of 20 that is too damped to count as a plasmon. The lowest zero that is sharp, or has little loss, is the plasmon at 8.23 eV.", "Up to 8 eV, the mean ε₂ of the transitions between bands has a local peak of 21 at 1.9 eV. It is already over 1 at 0.3 eV, the lowest energy that is looked at, so no onset is given. A clear window, in which it stays under 1 just above the plasmon, is looked for only where the plasmon lies under 5 eV.", "At 633 nm, by axis, ε is −0.22 + 20i across c and 3.3 + 24i along c.", "The absorption of a small sphere of it in water has no strong, clear peak between 0.5 and 5 eV, but rises to 71 μm² per μm³ by 5 eV. The sphere's plasmon needs ε₁ near −3.5 and a small ε₂.", "From 1.92 eV to 2.15 eV, ε₁ is negative for one polarisation and positive for another, and that is the widest of several such stretches. But to count as hyperbolic it has to be larger in size than ε₂ in both, and no such range is 0.05 eV wide. Within that stretch it comes nearest at 2.00 eV, where ε is −0.36 + 20i across c and 2.7 + 24i along c."]}, "run_times": {"this_property": ["r²SCAN single point with independent-particle optics (8 atoms, 500 k-points, 118 bands, k·p interpolation between the k-points): 74 s on 4 vCPUs (AMD EPYC)."]}}